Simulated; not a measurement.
{"material": "amorphous SiO₂/largely crystalline HfO₂ with an oxide layer of 75% Pa and 25% Ga", "family": "dipole layers between amorphous silica and largely crystalline hafnia", "design": {"dopant": "Pa", "codopant": "Ga", "share": 25}, "added_cations_1e14_per_cm2": {"Ga": 1.81, "Pa": 5.44}, "method": "Learned potentials made this structure. NEP89 quenched the two films, and PET-MAD relaxed them, and then, with every mass set to 25 u, melted the middle of the stack at 5000 K, held it at 3200 K for 4.5 ps, cooled it to 1400 K in 9 ps and then to 100 K, and relaxed it. r²SCAN at 500 eV (PAW, Γ point, dipole correction) then relaxed it for up to 12 steps, towards 0.12 eV/Å. Atoms tagged 0 stayed where the potentials put them, and those tagged 2 moved as one body. The undoped stacks' and crystalline oxides' values were calculated beforehand in the DFT code, with the same PAW files. A threshold shift is the vacuum step of a blank, which is the same stack with a layer of HfO₂, less this stack's.", "check_against_measurements": "This method missed its check: for six elements, differences between mean shifts were 0.32 V off, where 0.25 was allowed and predicting no change gives 0.44. That supports a large change's direction, and not its size. The other quantities are unchecked. No measured shift was compared for Ga. No measured shift was compared for Pa.", "limits": "There is no silicon channel, gate metal or fixed charge, and the layer was put at the interface by hand. The potentials have no explicit long-range electrostatics. PET-MAD's energies favour large dipoles more than r²SCAN's do, so it probably exaggerates differences between layers. The slab's free faces can set its gap. The melt's height is fixed by an assumed volume for each oxide, which the added thickness mostly repeats.", "note": "This is one small glass. Its step scatters from glass to glass by 0.6 to 1.2 V, depending on the layer, so only the mean of many is a prediction. A state's shares are as the DFT code divides it among the atoms, and another division would give other shares.", "zero_of_the_shifts": "The blank only adds HfO₂ to HfO₂, which should shift nothing, yet its vacuum step lies 0.26 ± 0.05 V from that of the stack with no layer, for an unknown cause. So the zero of these shifts is unsure by about that much, and those from the blank were mostly more negative than the measured ones. This layer's mean shift is negative from the blank and positive from the stack with no layer, so the calculation doesn't show which way it moves a threshold.", "threshold_shift_of_all_cells_V": {"mean": -0.136, "standard_error": 0.065, "cells": 128, "mean_from_the_stack_with_no_layer": 0.129}, "r2SCAN": {"vacuum_step_hafnia_less_silica_eV": -1.034, "slab_gap_eV": 2.756, "highest_filled_state_shares": {"O": 0.93, "Si": 0.0, "Hf": 0.03, "Pa": 0.04, "Ga": 0.0}, "lowest_empty_state_shares": {"O": 0.12, "Si": 0.0, "Hf": 0.01, "Pa": 0.87, "Ga": 0.0}, "threshold_shift_V": -0.389, "largest_force_left_eV_per_angstrom": 0.098, "dopants": {"Ga": {"effective_coordination_number": 3.72, "oxygen_bond_angstrom": 1.833, "share_of_its_oxygens_on_Si": 0.83, "share_of_its_oxygens_on_Hf": 0.17}, "Pa": {"effective_coordination_number": 5.58, "oxygen_bond_angstrom": 2.186, "share_of_its_oxygens_on_Si": 0.17, "share_of_its_oxygens_on_Hf": 0.77}}, "Si_O_Si_bridges": 42, "oxygens_on_one_Si": 12, "O_O_bonds": 0}, "structure_from_the_learned_potentials": {"cell_angstrom": [10.5, 10.5, 30.0], "elements": "O O Si O O O O O O Si Si O Si Si Si O O O Si O O O Si O O O Si Si O O Si O O O Si O Si O O Si O O O O O Si O Si O Si Si O O Si Si Si O O O O O Si O O O O Si Si O O O O Hf Hf O Hf O O Hf O Hf O O Hf Hf O Hf O Hf O O O O O O Hf O O O O O Hf O Hf O O Hf Hf O O Hf O O O O O O O O O Hf O O O O Hf O O Hf Hf Hf O O Hf O Hf Hf O O O O O Hf O O O Pa O O Pa O Pa Pa O O Pa O O O O O O Pa O O Ga O O O Ga", "tags": "10000100011111010100010000011110100100011101110110011100100100010010101011121212111122212122221111112211112121212221212212112212111122222222112211111111111111111111111111", "positions_angstrom": [[5.344, 4.436, 10.429], [2.27, 1.735, 8.644], [4.449, 5.534, 6.447], [8.019, 7.15, 5.454], [8.524, 3.012, 6.679], [10.03, 2.725, 11.137], [5.318, 6.712, 5.706], [0.569, 9.319, 8.894], [6.514, 10.289, 7.944], [2.961, 0.773, 9.8], [9.781, 2.358, 12.71], [5.808, 8.937, 10.051], [6.706, 1.471, 12.986], [1.888, 1.365, 12.598], [6.81, 8.898, 8.762], [8.312, 1.814, 13.082], [5.598, 1.404, 6.081], [8.332, 9.014, 9.377], [6.651, 0.181, 6.346], [6.735, 7.722, 7.652], [9.37, 0.597, 8.098], [6.099, 1.211, 14.436], [8.494, 4.187, 7.791], [1.124, 5.967, 8.57], [9.398, 8.479, 7.145], [2.342, 7.92, 7.423], [1.857, 1.486, 7.056], [9.404, 4.006, 10.376], [4.475, 0.834, 10.439], [10.483, 9.36, 14.844], [6.439, 4.149, 11.605], [7.057, 4.287, 8.492], [10.308, 3.805, 13.35], [2.818, 5.676, 6.353], [5.484, 4.293, 8.836], [0.336, 1.199, 13.078], [4.62, 2.615, 6.579], [8.17, 0.663, 5.91], [8.886, 5.684, 7.375], [5.377, 6.002, 13.693], [6.696, 6.412, 17.032], [8.592, 8.43, 19.081], [1.88, 10.378, 6.825], [4.929, 4.913, 14.825], [6.025, 2.759, 12.287], [1.052, 6.015, 10.253], [4.791, 5.529, 8.042], [1.381, 4.261, 12.921], [1.82, 7.405, 10.62], [1.972, 9.331, 8.058], [1.638, 6.504, 7.103], [7.911, 4.093, 10.971], [2.883, 0.71, 13.642], [0.739, 7.96, 14.602], [9.27, 1.555, 6.775], [6.573, 7.714, 6.032], [10.0, 5.525, 10.485], [0.367, 1.914, 6.498], [4.869, 4.063, 5.847], [6.376, 0.152, 12.056], [4.868, 2.918, 8.181], [9.285, 6.987, 6.493], [3.149, 9.836, 9.05], [2.989, 9.584, 18.697], [9.59, 3.572, 8.819], [6.321, 9.27, 5.56], [5.202, 10.022, 11.123], [9.541, 9.507, 8.401], [1.983, 0.781, 11.08], [3.066, 2.214, 6.259], [1.649, 5.124, 11.547], [0.346, 6.641, 6.101], [5.04, 4.529, 20.448], [6.864, 7.122, 19.258], [0.992, 8.091, 19.758], [3.206, 0.76, 23.009], [6.669, 0.65, 20.795], [8.456, 9.852, 22.53], [4.925, 9.829, 20.211], [6.704, 7.447, 24.543], [10.043, 2.251, 18.296], [2.24, 2.939, 12.604], [10.204, 5.768, 20.953], [6.763, 2.003, 19.108], [10.205, 6.008, 23.02], [3.202, 4.634, 24.494], [8.459, 3.343, 24.116], [6.816, 3.347, 20.654], [4.957, 8.595, 24.114], [8.454, 0.715, 18.791], [1.457, 7.124, 22.728], [4.954, 1.879, 22.723], [4.956, 7.126, 22.725], [3.204, 9.884, 24.477], [0.14, 9.202, 17.66], [8.324, 9.914, 20.403], [1.102, 1.035, 18.911], [3.55, 1.292, 16.566], [9.66, 1.421, 16.483], [10.162, 0.159, 20.904], [10.204, 7.446, 24.543], [3.206, 6.007, 23.02], [3.258, 0.495, 20.847], [10.157, 7.306, 18.33], [2.728, 3.205, 20.01], [8.577, 5.976, 18.939], [6.705, 6.01, 23.017], [1.506, 9.989, 20.248], [10.21, 2.194, 24.536], [1.134, 3.218, 17.42], [8.456, 8.598, 24.115], [6.627, 8.631, 20.607], [8.461, 4.602, 22.537], [1.46, 1.878, 22.718], [1.451, 9.85, 22.53], [5.256, 0.61, 18.572], [6.708, 9.89, 24.486], [3.209, 5.631, 20.847], [4.961, 9.851, 22.531], [10.21, 4.636, 24.494], [5.458, 0.664, 16.215], [3.206, 2.19, 24.543], [8.286, 3.329, 18.574], [5.063, 3.226, 18.896], [4.951, 4.6, 22.537], [4.955, 3.343, 24.118], [1.364, 7.293, 15.961], [6.706, 4.637, 24.488], [1.372, 4.715, 20.424], [8.578, 4.497, 20.327], [5.518, 7.98, 16.327], [1.408, 5.834, 18.586], [8.454, 7.127, 22.726], [10.208, 0.759, 23.01], [6.706, 2.197, 24.539], [1.456, 8.594, 24.114], [6.706, 0.761, 23.011], [3.208, 7.444, 24.546], [10.205, 9.888, 24.485], [8.457, 1.878, 22.723], [3.846, 6.896, 16.819], [3.544, 4.072, 17.034], [1.458, 3.343, 24.116], [1.456, 4.599, 22.535], [6.356, 2.327, 16.947], [1.888, 4.957, 14.284], [3.246, 7.458, 18.855], [6.243, 7.134, 14.524], [7.535, 4.359, 15.528], [5.638, 4.409, 16.764], [5.117, 5.844, 18.958], [1.707, 5.121, 16.405], [8.54, 6.046, 15.255], [4.111, 9.151, 12.065], [6.498, 5.324, 12.712], [9.176, 9.955, 16.484], [8.925, 7.709, 16.526], [10.138, 6.902, 14.014], [6.736, 5.834, 20.876], [3.736, 8.22, 20.663], [10.335, 3.368, 20.083], [4.447, 9.405, 15.323], [3.047, 2.022, 18.356], [6.825, 9.645, 16.434], [4.149, 6.482, 12.805], [2.952, 7.535, 12.011], [10.08, 5.39, 16.631], [5.382, 8.388, 18.401], [2.048, 8.27, 13.561], [3.426, 9.557, 13.862]]}, "structure_after_r2SCAN": {"cell_angstrom": [10.5, 10.5, 30.0], "elements": "O O Si O O O O O O Si Si O Si Si Si O O O Si O O O Si O O O Si Si O O Si O O O Si O Si O O Si O O O O O Si O Si O Si Si O O Si Si Si O O O O O Si O O O O Si Si O O O O Hf Hf O Hf O O Hf O Hf O O Hf Hf O Hf O Hf O O O O O O Hf O O O O O Hf O Hf O O Hf Hf O O Hf O O O O O O O O O Hf O O O O Hf O O Hf Hf Hf O O Hf O Hf Hf O O O O O Hf O O O Pa O O Pa O Pa Pa O O Pa O O O O O O Pa O O Ga O O O Ga", "tags": "10000100011111010100010000011110100100011101110110011100100100010010101011121212111122212122221111112211112121212221212212112212111122222222112211111111111111111111111111", "positions_angstrom": [[5.378, 4.452, 10.423], [2.27, 1.735, 8.644], [4.449, 5.534, 6.447], [8.019, 7.15, 5.454], [8.524, 3.012, 6.679], [10.184, 2.743, 11.072], [5.318, 6.712, 5.706], [0.569, 9.319, 8.894], [6.514, 10.289, 7.944], [2.997, 0.778, 9.786], [9.928, 2.404, 12.642], [5.797, 8.908, 10.022], [6.858, 1.494, 12.827], [1.994, 1.345, 12.606], [6.81, 8.898, 8.762], [8.441, 1.88, 12.952], [5.598, 1.404, 6.081], [8.331, 9.019, 9.374], [6.651, 0.181, 6.346], [6.735, 7.722, 7.652], [9.37, 0.597, 8.098], [6.281, 1.141, 14.256], [8.494, 4.187, 7.791], [1.124, 5.967, 8.57], [9.398, 8.479, 7.145], [2.342, 7.92, 7.423], [1.857, 1.486, 7.056], [9.491, 4.018, 10.364], [4.53, 0.857, 10.371], [10.807, 9.422, 14.72], [6.528, 4.16, 11.539], [7.057, 4.287, 8.492], [10.485, 3.856, 13.252], [2.818, 5.676, 6.353], [5.484, 4.293, 8.836], [0.438, 1.235, 13.066], [4.62, 2.615, 6.579], [8.17, 0.663, 5.91], [8.886, 5.684, 7.375], [5.569, 6.087, 13.522], [7.127, 6.471, 16.718], [9.089, 8.42, 18.867], [1.88, 10.378, 6.825], [5.156, 5.034, 14.702], [6.098, 2.787, 12.24], [1.115, 6.017, 10.241], [4.791, 5.529, 8.042], [1.565, 4.26, 12.781], [1.842, 7.403, 10.692], [1.972, 9.331, 8.058], [1.638, 6.504, 7.103], [7.991, 4.024, 10.916], [2.958, 0.701, 13.68], [1.014, 7.986, 14.594], [9.27, 1.555, 6.775], [6.573, 7.714, 6.032], [10.061, 5.544, 10.523], [0.367, 1.914, 6.498], [4.869, 4.063, 5.847], [6.546, 0.206, 11.858], [4.868, 2.918, 8.181], [9.285, 6.987, 6.493], [3.149, 9.836, 9.05], [3.454, 9.631, 18.402], [9.59, 3.572, 8.819], [6.321, 9.27, 5.56], [5.285, 10.069, 11.057], [9.541, 9.507, 8.401], [2.064, 0.742, 11.096], [3.066, 2.214, 6.259], [1.805, 4.989, 11.337], [0.346, 6.641, 6.101], [5.414, 4.515, 20.146], [7.376, 7.164, 18.979], [1.521, 8.125, 19.401], [3.725, 0.91, 22.693], [7.203, 0.737, 20.505], [8.975, 10.002, 22.214], [5.426, 9.872, 19.976], [7.223, 7.597, 24.228], [10.553, 2.229, 18.12], [2.396, 2.904, 12.573], [10.705, 5.887, 20.632], [7.262, 2.062, 18.841], [10.724, 6.158, 22.704], [3.721, 4.784, 24.178], [8.978, 3.493, 23.801], [7.251, 3.452, 20.351], [5.476, 8.745, 23.799], [8.9, 0.697, 18.464], [1.976, 7.274, 22.412], [5.473, 2.029, 22.408], [5.475, 7.276, 22.41], [3.722, 10.034, 24.161], [0.448, 9.407, 17.486], [8.834, 9.951, 20.119], [1.667, 1.098, 18.76], [3.982, 1.428, 16.403], [10.162, 1.489, 16.295], [10.676, 0.197, 20.579], [10.723, 7.596, 24.227], [3.725, 6.157, 22.705], [3.789, 0.7, 20.493], [10.67, 7.392, 17.982], [3.437, 3.445, 19.89], [9.085, 5.993, 18.58], [7.224, 6.16, 22.702], [2.065, 9.993, 20.024], [10.728, 2.343, 24.221], [1.635, 3.264, 17.374], [8.975, 8.748, 23.799], [7.114, 8.702, 20.328], [8.98, 4.752, 22.222], [1.979, 2.028, 22.402], [1.97, 10.0, 22.214], [5.71, 0.651, 18.339], [7.227, 10.04, 24.171], [3.678, 5.883, 20.491], [5.48, 10.001, 22.215], [10.729, 4.786, 24.179], [5.824, 0.692, 16.1], [3.725, 2.34, 24.228], [8.824, 3.317, 18.371], [5.542, 3.203, 18.591], [5.47, 4.75, 22.222], [5.474, 3.493, 23.803], [1.514, 7.352, 16.041], [7.225, 4.787, 24.173], [1.834, 4.776, 20.137], [9.053, 4.595, 20.045], [5.839, 8.008, 16.124], [1.829, 5.869, 18.301], [8.973, 7.277, 22.41], [10.727, 0.909, 22.695], [7.225, 2.346, 24.224], [1.975, 8.744, 23.799], [7.225, 0.911, 22.696], [3.727, 7.594, 24.23], [10.724, 10.038, 24.17], [8.976, 2.028, 22.408], [4.181, 6.902, 16.647], [3.936, 4.107, 16.871], [1.977, 3.492, 23.8], [1.975, 4.748, 22.219], [6.82, 2.365, 16.681], [2.14, 5.044, 14.067], [3.656, 7.507, 18.712], [6.411, 7.27, 14.277], [7.804, 4.431, 15.267], [5.993, 4.461, 16.571], [5.658, 5.771, 18.639], [2.104, 5.074, 16.206], [8.878, 6.081, 15.073], [4.241, 9.222, 12.055], [6.689, 5.372, 12.582], [9.502, 10.06, 16.304], [9.358, 7.746, 16.288], [10.465, 6.952, 13.882], [7.284, 5.945, 20.574], [3.98, 8.512, 20.518], [10.838, 3.43, 19.89], [4.721, 9.47, 15.279], [3.564, 2.02, 18.27], [7.177, 9.633, 16.261], [4.346, 6.484, 12.582], [3.095, 7.593, 11.974], [10.491, 5.214, 16.194], [5.749, 8.362, 18.255], [2.375, 8.219, 13.636], [3.647, 9.613, 13.865]]}, "run_times": ["melt and quench of 2 cells with the learned potential PET-MAD, 64 runs (170 atoms): 2,707 to 6,638 s each on 4 vCPUs (AMD EPYC, Intel Xeon).", "r²SCAN relaxation, 128 runs (170 atoms): 291 to 1,567 s each on 16 vCPUs (AMD EPYC, Intel Xeon).", "HSE06 single point, 4 runs (170 atoms): 476 to 1,054 s each on 16 vCPUs (AMD EPYC, Intel Xeon)."]}